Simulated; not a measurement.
{"formula": "Nb4Ni2In5", "space_group": "P2/m", "property": "Bader charges", "method": {"name": "r²SCAN, with Bader's analysis of the density", "program": "our DFT code", "known_error": "In our tests on over 100 crystals, our DFT code's and VASP's mean charges of an element differed by 0.01 e in the median, and by about 0.3 e at most, in perchlorates, where our DFT code's match a calculation with all the electrons."}, "notes": ["Sites are numbered by element in the order of the structure's list, and are given only where an element's atoms differ by 0.05 e or more.", "A Bader charge is not an oxidation state: in a salt it's usually smaller, and in an alloy it also counts how the atoms share the space.", "Our own script averages the atoms' charges, and gives any maximum of the density on a bond between two like atoms of a non-metal or metalloid to those atoms.", "Electrons between the atoms, as in an electride, count as an atom's unless the density has a maximum there."], "structure": {"cell": {"a": 7.322, "b": 3.032, "c": 9.078, "beta": 94.34}, "sites": [["Nb", "2m", 0.2806, 0, 0.5588], ["Nb", "2m", 0.3166, 0, 0.1439], ["Ni", "2n", 0.436, 0.5, 0.3697], ["In", "1b", 0, 0.5, 0], ["In", "2n", 0.047, 0.5, 0.3288], ["In", "2n", 0.3376, 0.5, 0.8521]], "relaxed_in": "r²SCAN", "starting_structure": "a calculated one from the Alexandria database"}, "values": {"mean_charges_e": {"Nb": 0.76, "Ni": -0.82, "In": -0.28}, "charges_of_unlike_sites_e": {"Nb1": 0.83, "Nb2": 0.7}, "mean_basin_volumes_Å3": {"Nb": 16.6, "Ni": 14.1, "In": 21.3}}, "ground_state": {"method": "r²SCAN", "program": "our DFT code", "energy_above_hull_meV_per_atom": 101, "magnetic_order": "none"}, "run_times": {"this_property": ["Our DFT code, r²SCAN single point with Bader charges (11 atoms, 440 k-points): 25 s on 16 vCPUs (Intel Xeon)."]}}